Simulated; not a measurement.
{"formula": "Y6InSe3S2", "space_group": "C2/m", "property": "electric field gradients and quadrupole couplings", "method": {"name": "r²SCAN", "program": "dft", "known_error": "In our tests on 74 crystals, 83 quadrupole couplings of various elements lay typically 10% from the measured ones, and within 25% four times in five, though small ones can be far off."}, "notes": ["The gradients are for atoms at rest. Vzz is the tensor's principal value of largest size. A coupling is the size of eQVzz/h, for the isotope's tabulated quadrupole moment Q (Stone, IAEA, INDC(NDS)-0833, 2021). A site's number counts its element's sites in the structure's order.", "Spin–orbit coupling is left out, which can move the gradients at and beside In. In our tests it moved some heavy elements' by next to nothing, and Bi's in Bi₂Se₃ by over half."], "caution": "Some of these results are doubtful; see the notes after them.", "structure": {"cell": {"a": 17.891, "b": 4.007, "c": 8.304, "beta": 104.03}, "sites": [["Y", "4i", 0.1691, 0, 0.1002], ["Y", "4i", 0.1722, 0, 0.572], ["Y", "4i", 0.4953, 0, 0.7391], ["In", "2a", 0, 0, 0], ["Se", "2c", 0, 0, 0.5], ["Se", "4i", 0.3335, 0, 0.1699], ["S", "4i", 0.331, 0, 0.6625]], "relaxed_in": "r²SCAN", "starting_structure": "a calculated one from the Alexandria database"}, "values": {"sites": {"Y1": {"Vzz_1e21_V_per_m2": -6.79, "asymmetry": 0.19}, "Y2": {"Vzz_1e21_V_per_m2": -0.34, "asymmetry": 0.69}, "Y3": {"Vzz_1e21_V_per_m2": 6.65, "asymmetry": 0.09}, "In": {"Vzz_1e21_V_per_m2": 13.0, "asymmetry": 0.12, "Vzz_axis": "along b", "isotope": "115In", "quadrupole_coupling_size_MHz": 243, "highest_NQR_line_MHz": 40.4}, "Se1": {"Vzz_1e21_V_per_m2": -5.03, "asymmetry": 0.87}, "Se2": {"Vzz_1e21_V_per_m2": 2.7, "asymmetry": 0.28}, "S": {"Vzz_1e21_V_per_m2": 0.76, "asymmetry": 0.95, "isotope": "33S", "quadrupole_coupling_size_MHz": 1.27, "highest_NQR_line_MHz": 0.723}}}, "ground_state": {"method": "r²SCAN", "program": "dft", "energy_above_hull_meV_per_atom": 48, "magnetic_order": "none"}, "notes_on_the_results": {"notes": ["At In, a coarser mesh of k-points changes the gradient by 5%.", "By Löwdin's projections, In's p orbital along the axis of Vzz holds 0.79 electrons, and the two across it 0.96 each on average. These counts move charge from anions to cations, so they compare only between sites with like neighbours, and to about 0.03 electron. In our tests an imbalance of under 0.2 electron followed the gradient poorly.", "At Y1, Y2, Y3, Se1, Se2 and S, a coarser mesh of k-points may change the gradient by up to a quarter, or by 0.04 × 10²¹ V/m² where it is small.", "Where the asymmetry is near 1, Vzz's sign and axis say little."]}, "run_times": {"this_property": ["r²SCAN single point with electric field gradients, 2 runs (12 atoms): 8 s (288 k-points) and 17 s (756 k-points) on 16 vCPUs (AMD EPYC).", "r²SCAN single point (12 atoms, 288 k-points): 19 s on 16 vCPUs (Intel Xeon).", "Together these used 12 vCPU-minutes."]}}